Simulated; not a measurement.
{"series": "MoBr* + H* → Mo* + HBr*, on the clean faces of conductors", "what_changes": "the face", "about": "These values are gathered from the members' own records, and the series may have further members that aren't given here. A pair of members is compared in the methods that have both. The methods disagree on it if two put it in opposite orders, each by more than any stated margin, and it's otherwise too close to tell if one is within that margin. Signs are counted likewise. A percentage is null where the mean size is within the margin. Agreement between methods doesn't show that they're right.", "quantities": [{"quantity": "the reaction's energy, in eV", "methods_and_checks": ["Plane-wave PAW DFT. rev-vdW-DF2 made the structures and vibrations, from starts that learned potentials proposed, and r²SCAN+rVV10, optB88-vdW and RPBE are single points on those structures. optB88-vdW is close kin to rev-vdW-DF2, so their agreement shows little, and RPBE has no dispersion, so it binds large fragments too weakly. A star marks what is adsorbed. Each fragment is alone in its cell on a clean face, where a film that grows is crowded and rough. Energies are electronic, with no zero-point energy unless they say so. Against 9 binding energies of H, O and small molecules on Ru, Rh and Ir, derived from measurements, the mean absolute error was 0.33 eV (29% of the mean size) in rev-vdW-DF2, 0.49 (43%) in r²SCAN+rVV10, 0.33 (29%) in optB88-vdW and 0.29 (25%) in RPBE. In rev-vdW-DF2, all of them were too strong. RPBE's error is mostly that of NH₃ and two alkanes, which it binds too weakly or not at all. In rev-vdW-DF2, 7 differences between them of over 0.2 eV (0.61 on average) were 25% off, and 100% had the right sign. So rev-vdW-DF2 missed our pass mark (0.2 eV and 25%, with differences under 50% off and 85% right in sign). Trends between faces are barely tested. No measured case had a halogen, a precursor or a large ligand, or was on Mo or a compound. In all 26 whole reactions that were checked against tabulated enthalpies (of metal halides, carbonyls and RuO₄), all four methods put the way from the gaseous precursor to the film too far uphill, by a mean 1.6 to 1.9 eV a molecule (47% to 57% of the mean size). Their spread doesn't show this error, and how it's shared among the steps is unknown."], "members": [{"member": "Mo(110)", "rev-vdW-DF2": 2.25, "r²SCAN+rVV10": 2.46, "optB88-vdW": 2.27, "RPBE": 2.26}, {"member": "Mo(111)", "rev-vdW-DF2": 2.52, "r²SCAN+rVV10": 2.81, "optB88-vdW": 2.53, "RPBE": 2.49}, {"member": "Mo(321)", "rev-vdW-DF2": 2.72, "r²SCAN+rVV10": 3.01, "optB88-vdW": 2.73, "RPBE": 2.72}, {"member": "Mo₃Si(110)", "rev-vdW-DF2": 1.83, "r²SCAN+rVV10": 1.97, "optB88-vdW": 1.82, "RPBE": 1.87}, {"member": "Mo₅Si₃(110)", "rev-vdW-DF2": 2.54, "r²SCAN+rVV10": 2.75, "optB88-vdW": 2.51, "RPBE": 2.26}, {"member": "hexagonal MoSi₂(10-11)", "rev-vdW-DF2": 2.32, "r²SCAN+rVV10": 2.77, "optB88-vdW": 2.29, "RPBE": 2.28}, {"member": "tetragonal MoSi₂(110)", "rev-vdW-DF2": 1.86, "r²SCAN+rVV10": 2.02, "optB88-vdW": 1.93, "RPBE": 2.02}, {"member": "tetragonal MoSi₂(112)", "rev-vdW-DF2": 2.47, "r²SCAN+rVV10": 2.69, "optB88-vdW": 2.52, "RPBE": 2.48}, {"member": "β-Mo₂N(001)", "rev-vdW-DF2": 2.4, "r²SCAN+rVV10": 2.65, "optB88-vdW": 2.36, "RPBE": 2.54}]}, {"quantity": "the barrier, as the rise from the reactants to the highest of them, the top and the products, in eV"}]}